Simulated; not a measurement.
{"formula": "TlAlV2O8", "space_group": "C2/m", "property": "band gap under pressure", "method": {"name": "r²SCAN, from cells of slightly less and more volume with the shape and atoms relaxed, at 0 K", "program": "dft", "known_error": "In our tests of r²SCAN on nine mostly stiff crystals without moments, the gap's dE/d ln V was on average 1.0 eV from the measured one and its dE/dP 7 meV per GPa, though a soft crystal's error per GPa can be many times that."}, "notes": ["The slopes leave out spin–orbit coupling, which can change them.", "The remaining notes are on the crystal's structure and ground state.", "In our tests on thirteen oxides of pentavalent V, the gap in r²SCAN was from 13% narrower than the measured one to 30% wider, and more often wider."], "values": {"gap_slope_with_pressure_meV_per_GPa": 38.9, "gap_slope_with_log_volume_eV": -3.38, "least_direct_gap_slope_with_log_volume_eV": -2.6, "hydrostatic_bulk_modulus_GPa": 86.8}, "structure": {"cell": {"a": 8.366, "b": 5.608, "c": 6.435, "beta": 90.09}, "sites": [["Tl", "2a", 0, 0, 0], ["Al", "2c", 0, 0, 0.5], ["V", "4i", 0.3582, 0, 0.2691], ["O", "4i", 0.2213, 0, 0.4533], ["O", "4i", 0.2666, 0, 0.0393], ["O", "8j", 0.0254, 0.236, 0.7135]], "relaxed_in": "r²SCAN", "starting_structure": "a calculated one, made by putting other elements into a structure from the Materials Project or the Crystallography Open Database and relaxing it with the learned potential PET-OMat"}, "ground_state": {"method": "r²SCAN", "program": "dft", "energy_above_hull_meV_per_atom": 0, "band_gap_eV": 2.5, "band_gap_with_spin_orbit_eV": 2.51, "magnetic_order": "none"}, "notes_on_the_results": {"notes": ["With 2% less and more volume (steps of 0.02 in ln V), and the shape and atoms relaxed, the pressure changes by +1.78 and −1.69 GPa, which is a bulk modulus of 86.8 GPa. Each 1% of volume changes a by 0.54%, b by 0.08% and c by 0.38%, and the angles too.", "The r²SCAN gap changes by +67 meV when squeezed and by −68 meV when stretched, so dE/d ln V is −3.38 eV and dE/dP is 38.9 meV per GPa.", "The least direct gap changes by +48 meV when squeezed and by −56 meV when stretched, so its dE/d ln V is −2.60 eV and its dE/dP is 30.0 meV per GPa."]}, "run_times": {"this_property": ["r²SCAN relaxation in a fixed cell, 9 runs (12 atoms, 288 k-points): from 10 s (1 step) to 47 s (6 steps) on 16 vCPUs (Intel Xeon), summing to 4.1 min.", "r²SCAN single point with band energies, 3 runs (12 atoms, 60 k-points): from 12 s (bands at 43 k-points) to 22 s (bands at 72 k-points) on 4 vCPUs (Intel Xeon), summing to 47 s.", "Together these used 68 vCPU-minutes."]}}